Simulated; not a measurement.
{"formula": "Sr4ZnRe2O12", "space_group": "R-3m", "property": "relaxed structure and formation energy", "method": {"name": "r²SCAN", "program": "dft", "known_error": "On oxides and halides in our tests, it missed measured formation enthalpies by 0.07 eV per atom and volumes by 1% on average. Its competing phases and elements may have used any of our builds. Put on one zero, their energies agreed within 0.13 meV per atom in nine of ten, but about one magnetic run in fifty ended in another state."}, "notes": ["The values with spin–orbit coupling rest on a further run, with no atom moved. All the others leave it out.", "The hull is built from a list of measured and predicted phases of these elements, in the same method. Most of those were relaxed by a learned potential and then loosely by DFT, which in a few left the potential's cell as it was.", "In our tests the cohesive energies of 22 transition metals missed by 0.4 eV per atom on average, and a compound carries its elements' errors in proportion.", "A label such as Sr1 counts that element's sites, in the structure's order.", "The formation energy is relative to fcc Sr (ferromagnetic in r²SCAN, unlike the real metal; the moments lower that metal by about 8 meV per Sr atom), hcp Zn, hcp Re and O₂ molecules.", "Our list of phases has no other structure of this formula, so none was compared.", "The gap of an oxide of Zn, Cd, In or tetravalent Sn in r²SCAN is often half the real one."], "caution": "Some of these results are doubtful; see the notes after them.", "values": {"formation_energy_eV_per_atom": -2.494, "energy_above_hull_meV_per_atom": 7, "cohesive_energy_eV_per_atom": 5.54, "band_gap_eV": 2.32, "gap_is_direct": false, "least_direct_gap_eV": 2.34, "density_g_per_cm3": 6.83, "volume_Å3_per_atom": 12.54, "magnetic_order": "none", "formation_energy_with_spin_orbit_eV_per_atom": -2.486, "band_gap_with_spin_orbit_eV": 2.27, "least_direct_gap_with_spin_orbit_eV": 2.27, "dimensions_of_bonding": 3, "is_polar": false, "nearest_neighbours_Å": {"Re–O": 1.82, "Zn–O": 2.05, "Sr–O": 2.67}, "neighbours": {"Sr1": "12 O (3 at 2.67, 6 at 2.78 and 3 at 2.89 Å) [SrO₁₂ anticuboctahedron]", "Sr2": "12 O (3 at 2.74, 3 at 2.75 and 6 at 2.77 Å) [SrO₁₂ cuboctahedron]", "Zn": "6 O at 2.05 Å [ZnO₆ octahedron]", "Re": "6 O (3 at 1.82 and 3 at 1.92 Å) [ReO₆ octahedron, angles 86 to 96°]", "O1": "1 Re at 1.92 Å, 1 Zn at 2.05 Å (Re–O–Zn 177°) and 4 Sr (1 at 2.74, 2 at 2.77 and 1 at 2.89 Å)", "O2": "1 Re at 1.82 Å and 4 Sr (1 at 2.67, 1 at 2.75 and 2 at 2.78 Å)"}, "shortest_distances_of_other_pairs_Å": {"Sr–Zn": 3.39, "Sr–Re": 3.41, "Sr–Sr": 3.71, "Zn–Re": 3.98}, "lowest_mixture_of_other_formulas": [{"formula": "Sr5Re2O12", "space_group": "R-3c", "share_of_atoms": 0.75, "formation_energy_eV_per_atom": -2.682, "structure_is_from": "the Materials Project"}, {"formula": "SrRe2O8", "space_group": "R-3", "share_of_atoms": 0.145, "formation_energy_eV_per_atom": -2.192, "structure_is_by_analogy": true}, {"formula": "ZnO", "space_group": "P6_3mc", "share_of_atoms": 0.105, "formation_energy_eV_per_atom": -1.636, "structure_is_from": "the Materials Project"}], "energy_above_that_mixture_meV_per_atom": 7}, "structure": {"cell": {"a": 5.545, "c": 26.838}, "sites": [["Sr", "6c", 0, 0, 0.1318], ["Sr", "6c", 0, 0, 0.2922], ["Zn", "3a", 0, 0, 0], ["Re", "6c", 0, 0, 0.4213], ["O", "18h", 0.1582, 0.8418, 0.6227], ["O", "18h", 0.1622, 0.8378, 0.4566]], "relaxed_in": "r²SCAN", "before_relaxation": {"source": "a calculated one from the Materials Cloud three-dimensional crystals database, as copied in the data set Massive Atomic Diversity", "space_group": "R-3m", "cell": {"a": 5.521, "c": 26.695}, "sites": [["Sr", "6c", 0, 0, 0.1322], ["Sr", "6c", 0, 0, 0.2919], ["Zn", "3a", 0, 0, 0], ["Re", "6c", 0, 0, 0.4215], ["O", "18h", 0.1586, 0.8414, 0.6227], ["O", "18h", 0.1634, 0.8366, 0.4572]]}}, "notes_on_the_results": {"notes": ["A learned potential took the relaxation's first steps, and DFT finished it. Its relaxation looked for no distortion of lower symmetry, except any that an order of spins or orbitals brings. A separate calculation of its harmonic phonons, in the same method, gave an imaginary mode. That may mean that the crystal would distort at 0 K. These values are for the structure as given.", "Through its 12 O, Sr1 shares faces with 7 Sr, 1 Zn and 3 Re, and corners with 9 Sr and 3 Re. Through its 12 O, Sr2 shares faces with 7 Sr, 3 Zn and 4 Re, and corners with 9 Sr. Through its 6 O, Zn shares faces with 8 Sr, and corners with 6 Re. Through its 6 O, Re shares faces with 7 Sr, and corners with 3 Sr and 3 Zn.", "No moments survive from a start with parallel spins.", "The band gap is indirect, from a point near k = (0.21, 0, 1.08) to a point near k = (0.45, 0, 1.13). The least direct gap lies at a point near k = (0.41, 0, 0.97). Here k is in the reciprocal axes of the conventional cell."]}, "run_times": {"relaxation_and_ground_state": ["r²SCAN single point, 3 runs (19 atoms): from 8 s (36 k-points) to 11 s (196 k-points) on 4 vCPUs (AMD EPYC), summing to 30 s.", "r²SCAN relaxation (19 atoms, 49 k-points, 7 steps): 12 s on 4 vCPUs (AMD EPYC).", "r²SCAN single point with band energies, 3 runs (19 atoms, 32 k-points): from 12 s (bands at 11 k-points) to 17 s (bands at 31 k-points) on 4 vCPUs (AMD EPYC), summing to 43 s.", "r²SCAN+SOC single point with band energies (19 atoms, 36 k-points, bands at 10 k-points): 12 s on 16 vCPUs (AMD EPYC).", "Together these used 8.9 vCPU-minutes."]}}